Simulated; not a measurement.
{"formula": "LiBaB3S6", "space_group": "Cc", "property": "Seebeck coefficient against doping and temperature", "of": {"carriers": "electrons"}, "method": {"name": "Boltzmann equation at a constant relaxation time, on HSE06's bands with spin–orbit coupling, as our own script fitted them to its levels and r²SCAN's", "program": "The DFT code and BoltzTraP2 26.3.1", "known_error": "In our only tests with gaps over 1 eV in r²SCAN, on three oxides and TiCoSb, whose gaps reach 2.2 eV, it fell short of all 14 measured coefficients, typically by a third."}, "notes": ["BoltzTraP2 interpolated the bands from 127 k-points that symmetry leaves distinct, and misses further points near the edges by about 2 meV.", "Each mass is that of one parabolic band with as many electrons and the same conductivity or Seebeck coefficient.", "The values without an axis are for grains of all orientations side by side. In so low a symmetry the axes are the conductivity's principal ones, which are found anew at each doping and temperature.", "While one sign of carrier conducts, the coefficient depends on how the relaxation time changes with energy, and not on its length. The second set of values has scattering in proportion to the density of states, which in doped crystals missed measurements by more, nearly always falling short, and sometimes had the wrong sign.", "The highest power factor is sought among the dopings of 10¹⁷ to 10²¹ per cm³ that give the coefficient the carriers' own sign, and leave the Fermi level within 0.5 eV of the gap.", "Doping only moves the Fermi level in the static crystal's bands, which is crude at 10²¹ per cm³. Phonon drag and polarons are left out, and whether the crystal can be so doped or so heated isn't calculated.", "The remaining notes are on the crystal's structure and ground state.", "The gap in r²SCAN is typically 20 to 30% too narrow, by our tests."], "values": {"net_doping_per_cm3": [1e+18, 1e+19, 1e+20, 1e+21], "seebeck_coefficient_microvolt_per_K": {"300 K": [-661, -462, -266, -77], "600 K": [-714, -516, -317, -116], "900 K": [-742, -543, -345, -143]}, "seebeck_coefficient_with_scattering_by_density_of_states_microvolt_per_K": {"300 K": [-609, -411, -217, -51], "600 K": [-686, -488, -290, -98], "900 K": [-724, -525, -327, -129]}, "seebeck_coefficient_by_axis_microvolt_per_K": {"best conducting": {"300 K": [-654, -456, -259, -64], "600 K": [-702, -503, -304, -129], "900 K": [-730, -532, -333, -150]}, "second": {"300 K": [-666, -467, -271, -94], "600 K": [-726, -528, -329, -99], "900 K": [-750, -552, -353, -130]}, "third": {"300 K": [-667, -469, -271, -73], "600 K": [-719, -521, -322, -126], "900 K": [-749, -550, -352, -152]}}, "conductivity_over_relaxation_time_1e18_per_ohm_m_s": {"300 K": [0.013, 0.12, 1.2, 8.5], "600 K": [0.0076, 0.075, 0.74, 5.7], "900 K": [0.0052, 0.052, 0.51, 4.2]}, "conductivity_over_relaxation_time_by_axis_1e18_per_ohm_m_s": {"best conducting": {"300 K": [0.017, 0.17, 1.7, 11], "600 K": [0.0097, 0.097, 0.94, 6.9], "900 K": [0.0063, 0.062, 0.61, 5.2]}, "second": {"300 K": [0.013, 0.13, 1.3, 9.7], "600 K": [0.0086, 0.086, 0.84, 6.9], "900 K": [0.0062, 0.062, 0.61, 4.8]}, "third": {"300 K": [0.007, 0.07, 0.68, 4.7], "600 K": [0.0044, 0.044, 0.43, 3.4], "900 K": [0.0031, 0.031, 0.3, 2.6]}}, "fermi_level_above_the_conduction_band_bottom_eV": {"300 K": [-0.14, -0.08, -0.02, 0.06], "600 K": [-0.34, -0.23, -0.1, 0.04], "900 K": [-0.56, -0.38, -0.2, 0.0]}, "conductivity_mass_in_electron_masses": {"300 K": [2.3, 2.3, 2.3, 3.3], "600 K": [3.7, 3.7, 3.8, 4.9], "900 K": [5.4, 5.4, 5.6, 6.8]}, "seebeck_mass_in_electron_masses": {"300 K": [3.7, 3.6, 3.6, 2.7], "600 K": [2.8, 2.8, 2.7, 2.2], "900 K": [2.3, 2.3, 2.2, 1.9]}, "highest_power_factor_over_relaxation_time_1e10_W_per_m_K2_s": {"300 K": 10, "600 K": 11, "900 K": 9.7}, "doping_at_that_power_factor_per_cm3": {"300 K": 3e+20, "600 K": 4e+20, "900 K": 5e+20}, "seebeck_coefficient_at_that_power_factor_microvolt_per_K": {"300 K": -182, "600 K": -198, "900 K": -198}, "gap_of_these_bands_eV": 3.83}, "structure": {"cell": {"a": 15.182, "b": 8.879, "c": 8.284, "beta": 117.45}, "sites": [["Li", "4a", 0, 0.1007, 0], ["Ba", "4a", 0.1577, 0.379, 0.4544], ["B", "4a", 0.1973, 0.042, 0.8814], ["B", "4a", 0.3281, 0.315, 0.9048], ["B", "4a", 0.417, 0.0003, 0.98], ["S", "4a", 0.0209, 0.3819, 0.0247], ["S", "4a", 0.0822, 0.0375, 0.3443], ["S", "4a", 0.2061, 0.2466, 0.8654], ["S", "4a", 0.2982, 0.0888, 0.4245], ["S", "4a", 0.3279, 0.4921, 0.3475], ["S", "4a", 0.4404, 0.202, 0.9879]], "relaxed_in": "r²SCAN", "starting_structure": "a measured one from the Crystallography Open Database"}, "ground_state": {"method": "r²SCAN", "program": "dft", "energy_above_hull_meV_per_atom": 0, "magnetic_order": "none"}, "notes_on_the_results": {"notes": ["The bands are r²SCAN's, corrected by a fit to HSE06's own levels at 35 k-points. Near the edges the fit misses a point that is left out of it by about 4 meV, on average.", "The bands have a gap of 3.83 eV, against a gap of 3.14 eV in r²SCAN with spin–orbit coupling.", "Within 0.3 eV of their bottom, the conduction bands have minima at a point near k = (0.52, 0.31, −0.23) (4 valleys) and at a point near k = (1, 0.29, −0.5) (2 valleys, in one spin–orbit branch, 0.10 eV higher). Here k is in the reciprocal axes of the conventional cell. Valleys with a barrier of under 15 meV between them count as one. Where the coupling parts the spins, a valley that is named for a point may lie beside it."]}, "run_times": {"this_property": ["r²SCAN+SOC single point with band energies, 4 runs (22 atoms, 24 k-points): from 22 s (bands at 5 k-points) to 2.2 min (bands at 69 k-points) on 16 vCPUs, summing to 5.1 min.", "Gaussian-process model of a hybrid's correction to the bands, 3 runs: 2 to 3 s each on 4 vCPUs (Intel Xeon), summing to 8 s.", "HSE06+SOC single point with band energies, 2 runs (22 atoms, 8 k-points, light settings): 5.5 min (bands at 12 k-points) and 7.5 min (bands at 18 k-points) on 16 vCPUs.", "BoltzTraP2, band interpolation and Boltzmann transport (22 atoms, 34 bands, 127 irreducible k-points): 7 s on 4 vCPUs (Intel Xeon).", "BoltzTraP2, band interpolation and search for valleys (22 atoms, 34 bands, 127 irreducible k-points): 2 s on 4 vCPUs (Intel Xeon).", "Together these used 4.8 vCPU-hours."]}}